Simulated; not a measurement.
{"formula": "LiSrN", "space_group": "Pnma", "property": "effective masses", "method": {"name": "r²SCAN without spin–orbit coupling or phonons, as the bare bands' conductivity masses, averaged over each edge's carriers at 300 K", "program": "The DFT code and BoltzTraP2 26.3.1", "known_error": "In our tests against HSE06 with spin–orbit coupling, r²SCAN's mean masses were 8% off for the electrons of 12 semiconductors and 13% off for the holes of nine, which were mostly too light."}, "notes": ["A carrier's mass is the harmonic mean over directions.", "The distance to the next band is the least at one k-point, among the states within 0.1 eV of the edge.", "Coordinates of k are in the reciprocal axes of the conventional cell.", "The remaining notes are on the crystal's structure and ground state.", "The gap in r²SCAN is typically 20 to 30% too narrow, by our tests."], "caution": "Some of these results are doubtful; see the notes after them.", "values": {"electron_mass_mₑ": 0.28, "electron_density_of_states_mass_mₑ": 0.27, "effective_density_of_conduction_states_at_300_K_per_cm3": 3.6e+18, "conduction_bottom_at": "Γ", "distance_to_the_next_conduction_band_eV": 1.3, "hole_mass_mₑ": 2.8, "hole_masses_by_direction_mₑ": {"along a": 1.4, "along c": 3.8, "along b": 11}, "hole_density_of_states_mass_mₑ": 6.3, "effective_density_of_valence_states_at_300_K_per_cm3": 3.9e+20, "valence_top_at": "near k = (0, 0.22, 0)", "distance_to_the_next_valence_band_eV": 0.03}, "structure": {"cell": {"a": 9.124, "b": 3.762, "c": 5.779}, "sites": [["Li", "4c", 0.0367, 0.25, 0.076], ["Sr", "4c", 0.1587, 0.25, 0.5218], ["N", "4c", 0.4155, 0.25, 0.7271]], "relaxed_in": "r²SCAN", "starting_structure": "a calculated one from the Alexandria database"}, "ground_state": {"method": "r²SCAN", "program": "dft", "energy_above_hull_meV_per_atom": 0, "magnetic_order": "none"}, "notes_on_the_results": {"notes": ["HSE06 puts the valence top near k = (0, 0.29, 0), so the holes' masses may differ from these."]}, "run_times": {"this_property": ["r²SCAN single point with band energies, 3 runs (12 atoms, 48 k-points): from 7 s (bands at 1 k-point) to 15 s (bands at 73 k-points) on 4 vCPUs (Intel Xeon), summing to 37 s.", "r²SCAN single point with band energies, 4 runs (12 atoms, 48 k-points): from 7 s (bands at 252 k-points) to 10 s (bands at 320 k-points) on 16 vCPUs (Intel Xeon), summing to 34 s.", "BoltzTraP2, band interpolation and Boltzmann transport (12 atoms, 5 bands, 638 irreducible k-points): 29 s on 4 vCPUs (AMD EPYC).", "Together these used 13 vCPU-minutes."]}}